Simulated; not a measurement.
{"series": "A film of tetragonal (P4mm) BaTiO₃ (001), 25 cation planes thick, at the polar bulk's lattice, between Pt(001) electrodes", "what_changes": "the film's endings", "about": "These values are gathered from the members' own records, and the series may have further members that aren't given here. A pair of members is compared in the methods that have both. The methods disagree on it if two put it in opposite orders, each by more than any stated margin, and it's otherwise too close to tell if one is within that margin. Signs are counted likewise. A percentage is null where the mean size is within the margin. Agreement between methods doesn't show that they're right.", "quantities": [{"quantity": "the electron barrier at the top electrode, with the polarisation pointing towards it, with HSE06's band edges, in eV", "methods_and_checks": ["Each is a shorted, periodic stack at 0 K, relaxed in r²SCAN+rVV10 in VASP from one domain, with interfaces that the learned potential PET-MAD proposed. The other methods are single points on that structure. The electrodes are strained onto the film, by amounts and in cells that can differ between members. An alloy is one ordered arrangement. A stack with an electrode of pure Fe, Co or Ni has collinear spin, and any other has no spin, even if it's magnetic. A barrier is the distance from the Fermi level to the film's band edge, extrapolated to its outermost cations along the straight line of the electrostatic potential at its middle's atoms, whose slope is the field. In a polar (001) fluorite that line is fitted with a tail from each face, which falls to 31% a plane, so its field is the one that the middle would have without the faces' distortions. The values with HSE06's edges are r²SCAN+rVV10's, moved by HSE06's shift of the edge in the film's bulk, so for one bulk their changes are r²SCAN+rVV10's own. These ideal interfaces miss our marks against measured ones, which are rough, oxidised and full of defects. Our 52 barriers with HSE06's edges are a mean of 0.6 eV (28%) off, counting three that we couldn't calculate as wholly wrong, and their changes between electrodes 0.47 eV (94%), with 71% of signs right. In GaN the Fermi level always came out too near the valence band, by up to 1.2 eV. In our own tests, HSE06 in the whole stack differed from its edges alone by a mean of 0.15 eV, and by up to 0.7 (25%). An electrode twice as thick moved two stacks' barriers by up to 0.07 eV (3%), and Quantum ESPRESSO matched VASP's PBEsol barriers to a mean of 0.01 eV (under 1%). Faces of nearly the same energy can have very different barriers, and the search can miss a lower one. Between HfO₂, Hf₀.₅Zr₀.₅O₂ and ZrO₂ on one electrode, beyond the usual shift between those films, 30% of the barriers differed by over 0.25 eV (14% of their mean), and the worst by 2.5 eV, which can reverse the change on switching. So such a difference may come from the face that was found, and not from the film or electrode."]}, {"quantity": "the electron barrier at the top electrode, with the polarisation pointing towards it, in eV", "methods_and_checks": ["Each is a shorted, periodic stack at 0 K, relaxed in r²SCAN+rVV10 in VASP from one domain, with interfaces that the learned potential PET-MAD proposed. The other methods are single points on that structure. The electrodes are strained onto the film, by amounts and in cells that can differ between members. An alloy is one ordered arrangement. A stack with an electrode of pure Fe, Co or Ni has collinear spin, and any other has no spin, even if it's magnetic. A barrier is the distance from the Fermi level to the film's band edge, extrapolated to its outermost cations along the straight line of the electrostatic potential at its middle's atoms, whose slope is the field. In a polar (001) fluorite that line is fitted with a tail from each face, which falls to 31% a plane, so its field is the one that the middle would have without the faces' distortions. These ideal interfaces miss our marks against measured ones, which are rough, oxidised and full of defects. Our 52 barriers with HSE06's edges are a mean of 0.6 eV (28%) off, counting three that we couldn't calculate as wholly wrong, and their changes between electrodes 0.47 eV (94%), with 71% of signs right. In GaN the Fermi level always came out too near the valence band, by up to 1.2 eV. In our own tests, HSE06 in the whole stack differed from its edges alone by a mean of 0.15 eV, and by up to 0.7 (25%). An electrode twice as thick moved two stacks' barriers by up to 0.07 eV (3%), and Quantum ESPRESSO matched VASP's PBEsol barriers to a mean of 0.01 eV (under 1%). Faces of nearly the same energy can have very different barriers, and the search can miss a lower one. Between HfO₂, Hf₀.₅Zr₀.₅O₂ and ZrO₂ on one electrode, beyond the usual shift between those films, 30% of the barriers differed by over 0.25 eV (14% of their mean), and the worst by 2.5 eV, which can reverse the change on switching. So such a difference may come from the face that was found, and not from the film or electrode."], "members": [{"member": "ending in BaO", "r²SCAN+rVV10": 1.07, "PBEsol": 0.9, "LDA": 0.81, "RPBE": 0.93}, {"member": "ending in TiO₂", "note": "It has doubts on the k-mesh. ", "r²SCAN+rVV10": -0.26, "PBEsol": -0.26, "LDA": -0.26, "RPBE": -0.25, "TASK": -0.27}]}, {"quantity": "the electron barrier at the top electrode, with the polarisation pointing away from it, with HSE06's band edges, in eV", "methods_and_checks": ["Each is a shorted, periodic stack at 0 K, relaxed in r²SCAN+rVV10 in VASP from one domain, with interfaces that the learned potential PET-MAD proposed. The other methods are single points on that structure. The electrodes are strained onto the film, by amounts and in cells that can differ between members. An alloy is one ordered arrangement. A stack with an electrode of pure Fe, Co or Ni has collinear spin, and any other has no spin, even if it's magnetic. A barrier is the distance from the Fermi level to the film's band edge, extrapolated to its outermost cations along the straight line of the electrostatic potential at its middle's atoms, whose slope is the field. In a polar (001) fluorite that line is fitted with a tail from each face, which falls to 31% a plane, so its field is the one that the middle would have without the faces' distortions. The values with HSE06's edges are r²SCAN+rVV10's, moved by HSE06's shift of the edge in the film's bulk, so for one bulk their changes are r²SCAN+rVV10's own. These ideal interfaces miss our marks against measured ones, which are rough, oxidised and full of defects. Our 52 barriers with HSE06's edges are a mean of 0.6 eV (28%) off, counting three that we couldn't calculate as wholly wrong, and their changes between electrodes 0.47 eV (94%), with 71% of signs right. In GaN the Fermi level always came out too near the valence band, by up to 1.2 eV. In our own tests, HSE06 in the whole stack differed from its edges alone by a mean of 0.15 eV, and by up to 0.7 (25%). An electrode twice as thick moved two stacks' barriers by up to 0.07 eV (3%), and Quantum ESPRESSO matched VASP's PBEsol barriers to a mean of 0.01 eV (under 1%). Faces of nearly the same energy can have very different barriers, and the search can miss a lower one. Between HfO₂, Hf₀.₅Zr₀.₅O₂ and ZrO₂ on one electrode, beyond the usual shift between those films, 30% of the barriers differed by over 0.25 eV (14% of their mean), and the worst by 2.5 eV, which can reverse the change on switching. So such a difference may come from the face that was found, and not from the film or electrode."], "members": [{"member": "ending in BaO", "HSE06's edges on r²SCAN+rVV10's line-up": 0.99}, {"member": "ending in TiO₂", "note": "It has doubts on the k-mesh. ", "HSE06's edges on r²SCAN+rVV10's line-up": 0.77}]}, {"quantity": "the electron barrier at the top electrode, with the polarisation pointing away from it, in eV", "methods_and_checks": ["Each is a shorted, periodic stack at 0 K, relaxed in r²SCAN+rVV10 in VASP from one domain, with interfaces that the learned potential PET-MAD proposed. The other methods are single points on that structure. The electrodes are strained onto the film, by amounts and in cells that can differ between members. An alloy is one ordered arrangement. A stack with an electrode of pure Fe, Co or Ni has collinear spin, and any other has no spin, even if it's magnetic. A barrier is the distance from the Fermi level to the film's band edge, extrapolated to its outermost cations along the straight line of the electrostatic potential at its middle's atoms, whose slope is the field. In a polar (001) fluorite that line is fitted with a tail from each face, which falls to 31% a plane, so its field is the one that the middle would have without the faces' distortions. These ideal interfaces miss our marks against measured ones, which are rough, oxidised and full of defects. Our 52 barriers with HSE06's edges are a mean of 0.6 eV (28%) off, counting three that we couldn't calculate as wholly wrong, and their changes between electrodes 0.47 eV (94%), with 71% of signs right. In GaN the Fermi level always came out too near the valence band, by up to 1.2 eV. In our own tests, HSE06 in the whole stack differed from its edges alone by a mean of 0.15 eV, and by up to 0.7 (25%). An electrode twice as thick moved two stacks' barriers by up to 0.07 eV (3%), and Quantum ESPRESSO matched VASP's PBEsol barriers to a mean of 0.01 eV (under 1%). Faces of nearly the same energy can have very different barriers, and the search can miss a lower one. Between HfO₂, Hf₀.₅Zr₀.₅O₂ and ZrO₂ on one electrode, beyond the usual shift between those films, 30% of the barriers differed by over 0.25 eV (14% of their mean), and the worst by 2.5 eV, which can reverse the change on switching. So such a difference may come from the face that was found, and not from the film or electrode."], "members": [{"member": "ending in BaO", "r²SCAN+rVV10": 0.6, "PBEsol": 0.46, "LDA": 0.42, "RPBE": 0.5, "TASK": 0.75}, {"member": "ending in TiO₂", "note": "It has doubts on the k-mesh. ", "r²SCAN+rVV10": 0.37, "PBEsol": 0.27, "LDA": 0.25, "RPBE": 0.3, "TASK": 0.5}], "agreement": {"margin": 0.05, "all methods": {"on_each_member's_sign": {"agree": 2, "disagree": 0}, "on_each_pair's_order": {"agree": 1, "disagree": 0}}, "PBEsol against r²SCAN+rVV10": {"on_each_member's_sign": {"agree": 2, "disagree": 0}, "on_each_pair's_order": {"agree": 1, "disagree": 0}, "mean_difference": -0.12, "mean_absolute_difference_as_percent_of_the_mean_size": 24.7, "mean_absolute_difference_in_changes_between_members_as_percent_of_their_mean_size": 17.4}, "LDA against r²SCAN+rVV10": {"on_each_member's_sign": {"agree": 2, "disagree": 0}, "on_each_pair's_order": {"agree": 1, "disagree": 0}, "mean_difference": -0.15, "mean_absolute_difference_as_percent_of_the_mean_size": 30.9, "mean_absolute_difference_in_changes_between_members_as_percent_of_their_mean_size": 26.1}, "RPBE against r²SCAN+rVV10": {"on_each_member's_sign": {"agree": 2, "disagree": 0}, "on_each_pair's_order": {"agree": 1, "disagree": 0}, "mean_difference": -0.085, "mean_absolute_difference_as_percent_of_the_mean_size": 17.5, "mean_absolute_difference_in_changes_between_members_as_percent_of_their_mean_size": 13.0}, "TASK against r²SCAN+rVV10": {"on_each_member's_sign": {"agree": 2, "disagree": 0}, "on_each_pair's_order": {"agree": 1, "disagree": 0}, "mean_difference": 0.14, "mean_absolute_difference_as_percent_of_the_mean_size": 28.9, "mean_absolute_difference_in_changes_between_members_as_percent_of_their_mean_size": 8.7}}}, {"quantity": "the upward polarisation in the film's middle, as a share of the bulk's at the same strain, after relaxing from the upward state", "methods_and_checks": ["Each is a shorted, periodic stack at 0 K, relaxed in r²SCAN+rVV10 in VASP from one domain, with interfaces that the learned potential PET-MAD proposed. The other methods are single points on that structure. The electrodes are strained onto the film, by amounts and in cells that can differ between members. An alloy is one ordered arrangement. A stack with an electrode of pure Fe, Co or Ni has collinear spin, and any other has no spin, even if it's magnetic. The barriers' changes on switching also miss our mark. Eight are a mean of 0.7 eV (130%) from measured ones, which is worse than guessing no change. SrRuO₃'s screening length on BaTiO₃ is 2.1 and 3.4 times two measured ones. An electrode twice as thick moved two stacks' changes by 0.05 eV (14 and 10%). Faces of nearly the same energy can have very different barriers, and the search can miss a lower one. Between HfO₂, Hf₀.₅Zr₀.₅O₂ and ZrO₂ on one electrode, beyond the usual shift between those films, 30% of the barriers differed by over 0.25 eV (14% of their mean), and the worst by 2.5 eV, which can reverse the change on switching. So such a difference may come from the face that was found, and not from the film or electrode."], "members": [{"member": "ending in BaO", "r²SCAN+rVV10": 1.09}, {"member": "ending in TiO₂", "note": "It has doubts on the k-mesh. ", "r²SCAN+rVV10": 0.84}]}, {"quantity": "the top electrode's electron barrier with the polarisation pointing away from it, less that with it pointing towards it, in eV", "methods_and_checks": ["Each is a shorted, periodic stack at 0 K, relaxed in r²SCAN+rVV10 in VASP from one domain, with interfaces that the learned potential PET-MAD proposed. The other methods are single points on that structure. The electrodes are strained onto the film, by amounts and in cells that can differ between members. An alloy is one ordered arrangement. A stack with an electrode of pure Fe, Co or Ni has collinear spin, and any other has no spin, even if it's magnetic. A barrier is the distance from the Fermi level to the film's band edge, extrapolated to its outermost cations along the straight line of the electrostatic potential at its middle's atoms, whose slope is the field. In a polar (001) fluorite that line is fitted with a tail from each face, which falls to 31% a plane, so its field is the one that the middle would have without the faces' distortions. A cubic electrode on a perovskite starts from one registry in both polarities, and otherwise each polarity has its own lowest interfaces. A change in their bonding can outweigh the imperfect screening, and reverse the sign. The barriers' changes on switching also miss our mark. Eight are a mean of 0.7 eV (130%) from measured ones, which is worse than guessing no change. SrRuO₃'s screening length on BaTiO₃ is 2.1 and 3.4 times two measured ones. An electrode twice as thick moved two stacks' changes by 0.05 eV (14 and 10%). Faces of nearly the same energy can have very different barriers, and the search can miss a lower one. Between HfO₂, Hf₀.₅Zr₀.₅O₂ and ZrO₂ on one electrode, beyond the usual shift between those films, 30% of the barriers differed by over 0.25 eV (14% of their mean), and the worst by 2.5 eV, which can reverse the change on switching. So such a difference may come from the face that was found, and not from the film or electrode."]}, {"quantity": "the top electrode's effective screening length, in Å", "methods_and_checks": ["Each is a shorted, periodic stack at 0 K, relaxed in r²SCAN+rVV10 in VASP from one domain, with interfaces that the learned potential PET-MAD proposed. The other methods are single points on that structure. The electrodes are strained onto the film, by amounts and in cells that can differ between members. An alloy is one ordered arrangement. A stack with an electrode of pure Fe, Co or Ni has collinear spin, and any other has no spin, even if it's magnetic. A barrier is the distance from the Fermi level to the film's band edge, extrapolated to its outermost cations along the straight line of the electrostatic potential at its middle's atoms, whose slope is the field. In a polar (001) fluorite that line is fitted with a tail from each face, which falls to 31% a plane, so its field is the one that the middle would have without the faces' distortions. The effective screening length is ε₀ times the barrier's change on switching, over the displacement field's. A cubic electrode on a perovskite starts from one registry in both polarities, and otherwise each polarity has its own lowest interfaces. A change in their bonding can outweigh the imperfect screening, and reverse the sign. The barriers' changes on switching also miss our mark. Eight are a mean of 0.7 eV (130%) from measured ones, which is worse than guessing no change. SrRuO₃'s screening length on BaTiO₃ is 2.1 and 3.4 times two measured ones. An electrode twice as thick moved two stacks' changes by 0.05 eV (14 and 10%). Faces of nearly the same energy can have very different barriers, and the search can miss a lower one. Between HfO₂, Hf₀.₅Zr₀.₅O₂ and ZrO₂ on one electrode, beyond the usual shift between those films, 30% of the barriers differed by over 0.25 eV (14% of their mean), and the worst by 2.5 eV, which can reverse the change on switching. So such a difference may come from the face that was found, and not from the film or electrode."]}, {"quantity": "the field along the polarisation, in MV/cm", "methods_and_checks": ["Each is a shorted, periodic stack at 0 K, relaxed in r²SCAN+rVV10 in VASP from one domain, with interfaces that the learned potential PET-MAD proposed. The other methods are single points on that structure. The electrodes are strained onto the film, by amounts and in cells that can differ between members. An alloy is one ordered arrangement. A stack with an electrode of pure Fe, Co or Ni has collinear spin, and any other has no spin, even if it's magnetic. A barrier is the distance from the Fermi level to the film's band edge, extrapolated to its outermost cations along the straight line of the electrostatic potential at its middle's atoms, whose slope is the field. In a polar (001) fluorite that line is fitted with a tail from each face, which falls to 31% a plane, so its field is the one that the middle would have without the faces' distortions. A cubic electrode on a perovskite starts from one registry in both polarities, and otherwise each polarity has its own lowest interfaces. A change in their bonding can outweigh the imperfect screening, and reverse the sign. The barriers' changes on switching also miss our mark. Eight are a mean of 0.7 eV (130%) from measured ones, which is worse than guessing no change. SrRuO₃'s screening length on BaTiO₃ is 2.1 and 3.4 times two measured ones. An electrode twice as thick moved two stacks' changes by 0.05 eV (14 and 10%). Faces of nearly the same energy can have very different barriers, and the search can miss a lower one. Between HfO₂, Hf₀.₅Zr₀.₅O₂ and ZrO₂ on one electrode, beyond the usual shift between those films, 30% of the barriers differed by over 0.25 eV (14% of their mean), and the worst by 2.5 eV, which can reverse the change on switching. So such a difference may come from the face that was found, and not from the film or electrode."]}]}